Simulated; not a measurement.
{"formula": "Pb2CrO4(TeO3)", "space_group": "P2_1/c", "property": "spin–orbit splittings at the band edges", "method": {"name": "r²SCAN with spin–orbit coupling", "program": "dft", "known_error": "In our tests on 11 semiconductors with no atom heavier than tellurium, r²SCAN's split-off energies were typically 5% under the measured ones (in Carrier and Wei, arXiv:cond-mat/0403409), while its gaps are usually too narrow, and its spin splittings have had only one test against measurement (Sakano et al., arXiv:1205.3005)."}, "notes": ["The bands, and so the gap, were made self-consistent with spin–orbit coupling, with no atom moved.", "The crystal has an inversion, which with time reversal keeps every level twofold, so no band's spins are split.", "Coordinates of k are in the reciprocal axes of the conventional cell.", "The remaining notes are on the crystal's structure and ground state.", "The gap in r²SCAN is typically 20 to 30% too narrow, by our tests."], "caution": "The crystal's structure or ground state is in some doubt; see the notes after the results.", "values": {"r²SCAN_gap_without_the_coupling_eV": 2.39, "r²SCAN_gap_with_the_coupling_eV": 2.39, "valence_top_at": "Γ", "conduction_bottom_at": "near k = (0.04, 0.42, 0.29)", "valence_spin_splitting_meV": 0, "valence_spin_splitting_coefficient_α_eV_Å": 0, "conduction_spin_splitting_meV": 0, "conduction_spin_splitting_coefficient_α_eV_Å": 0}, "structure": {"cell": {"a": 7.621, "b": 10.645, "c": 9.62, "beta": 112.6}, "sites": [["Pb", "4e", 0.1421, 0.1548, 0.4949], ["Pb", "4e", 0.2101, 0.5419, 0.4346], ["Cr", "4e", 0.4774, 0.6216, 0.2024], ["Te", "4e", 0.2025, 0.638, 0.8077], ["O", "4e", 0.0426, 0.5426, 0.8761], ["O", "4e", 0.0619, 0.7113, 0.2848], ["O", "4e", 0.0619, 0.5858, 0.6059], ["O", "4e", 0.3221, 0.7215, 0.0886], ["O", "4e", 0.3419, 0.1016, 0.3491], ["O", "4e", 0.4505, 0.1735, 0.1247], ["O", "4e", 0.3768, 0.016, 0.6964]], "relaxed_in": "r²SCAN", "starting_structure": "a calculated one from the Materials Cloud three-dimensional crystals database, as copied in the data set Massive Atomic Diversity"}, "ground_state": {"method": "r²SCAN", "program": "dft", "energy_above_hull_meV_per_atom": 0, "magnetic_order": "none"}, "notes_on_the_results": {"notes": ["Without the coupling, neither edge is a threefold level that lies clear of the other bands, so no split-off energy is given.", "The remaining notes are on the crystal's structure and ground state.", "The crystal's relaxation moved far from the starting structure."]}, "run_times": {"this_property": ["r²SCAN+SOC single point with band energies (44 atoms, 20 k-points, with a search for the band edges over many further k-points): 82 s on 16 vCPUs (AMD EPYC)."]}}